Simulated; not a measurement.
{"formula": "CaLaIrO6", "space_group": "P-31c", "property": "a calculation that gave no result", "of": {"calculation": "magnetocrystalline anisotropy", "settings": {"functional": "r2SCAN", "self-consistent": false}}, "method": {"name": "magnetocrystalline anisotropy, for the crystal as relaxed in r²SCAN", "program": "dft"}, "notes": ["The remaining notes are on the crystal's structure and ground state.", "Without a U, r²SCAN can turn an insulating oxide or halide with moments into a metal.", "The magnetic orders were compared without spin–orbit coupling, which is strong on Ir, and can change which is lowest.", "r²SCAN can give a metal moments that are too large, or that the real one lacks, and can choose the wrong order."], "caution": "The crystal's structure or ground state is in some doubt; see the notes after the results.", "structure": {"cell": {"a": 5.559, "c": 9.825}, "sites": [["Ca", "2c", "1/3", "2/3", 0.25], ["La", "2b", 0, 0, 0], ["Ir", "2d", "2/3", "1/3", 0.25], ["O", "12i", 0.0548, 0.3855, 0.6396]], "relaxed_in": "r²SCAN", "starting_structure": "a calculated one from the Alexandria database"}, "ground_state": {"method": "r²SCAN", "program": "dft", "energy_above_hull_meV_per_atom": 109, "magnetic_order": "ferromagnetic"}, "notes_on_the_results": {"notes": ["The anisotropy is not settled, since the spins' response to spin–orbit coupling could not be solved.", "The remaining notes are on the crystal's structure and ground state.", "The Ir ions lie on a symmetry axis and, by a rough count from the net moment, may have their d level partly filled. Uniform strains that split it led to no clearly lower state, but no run started from a Jahn–Teller distortion that alternates from ion to ion. So r²SCAN could have missed a gap that needs such a distortion, or an order of the orbitals or charges."]}, "run_times": {"this_calculation": ["r²SCAN single point with force-theorem magnetic anisotropy, stopped by an error (18 atoms, 196 k-points, spin-polarised): 45 s on 16 vCPUs (AMD EPYC)."]}}